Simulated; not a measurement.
{"formula": "C24H16Cu4N30", "space_group": "P-1", "property": "one free layer's structure and bands, and the energy to peel it off the crystal", "method": {"name": "r²SCAN+rVV10, with HSE06 for the gap that is marked so", "program": "dft", "known_error": "Layers with moments or a Hubbard U are all but untested against measurement, and in our tests of r²SCAN+rVV10 on others its exfoliation energies lay within the wide scatter of measurements for three crystals and 35% under the one measurement for a fourth, the gaps of 11 monolayers were on average a fifth narrower than tunnelling spectra give on a substrate (which itself narrows them), and the ionisation energies of three dichalcogenides were within 0.15 eV of the usual values on a substrate, so that with the narrow gaps their affinities came out 0.4 to 0.6 eV too large, while wide-gap BN's ionisation energy was 1.5 eV too small. Those tests were all without HSE06."}, "notes": ["Here k is in the reciprocal vectors of the layer's cell.", "The layer's values leave out spin–orbit coupling.", "The free layer keeps the order of spins that it has within the crystal, and no other was tried.", "The shortest contact between the crystal's layers is N–H.", "The layer was relaxed with about 14 Å of vacuum between its images, keeping its symmetry, and wasn't tested for distortions or unstable vibrations. Its cell is converged to about 0.3% by its stress, with any steps made between relaxations in fixed cells.", "The space group and the ground state are the bulk crystal's, as are the sizes of the errors in the later notes, though their warnings about the method hold for the layer too.", "The remaining notes are on the crystal's structure and ground state.", "r²SCAN makes azides too stable beside N₂. So an azide can seem stable though the real one would release energy by giving off N₂.", "Without a U, the gap in r²SCAN+rVV10 of a compound with moments on an open d shell can be several times too narrow.", "r²SCAN+rVV10 can choose the wrong magnetic order, or give one to a crystal that really has none."], "caution": "Some of these results are doubtful; see the notes after them.", "structure": {"free_layer": {"layer_group_in_its_standard_setting": "p-1", "cell": {"a": 7.881, "b": 11.524, "gamma": 100.74}, "columns": ["element", "x", "y", "height_Å", "moment_within_its_sphere_μB"], "atoms": [["Cu", 0.3025, 0.2188, -0.871, 0.62], ["Cu", 0.9568, 0.374, -0.557, 0.54], ["Cu", 0.0432, 0.626, 0.557, 0.54], ["Cu", 0.6975, 0.7812, 0.871, 0.62], ["C", 0.4905, 0.0206, -3.981, 0.0], ["C", 0.3779, 0.9132, -3.878, 0.0], ["C", 0.7334, 0.7265, -3.801, 0.0], ["C", 0.4592, 0.1144, -3.209, 0.0], ["C", 0.8364, 0.8201, -3.142, 0.0], ["C", 0.6344, 0.6367, -3.064, 0.0], ["C", 0.2367, 0.9029, -3.029, 0.0], ["C", 0.2134, 0.0005, -2.284, 0.0], ["C", 0.8389, 0.8199, -1.755, 0.0], ["C", 0.6373, 0.6453, -1.679, 0.0], ["C", 0.0866, 0.9967, -1.194, 0.0], ["C", 0.9357, 0.9142, -0.917, 0.0], ["C", 0.0643, 0.0858, 0.917, 0.0], ["C", 0.9134, 0.0033, 1.194, 0.0], ["C", 0.3627, 0.3547, 1.679, 0.0], ["C", 0.1611, 0.1801, 1.755, 0.0], ["C", 0.7866, 0.9995, 2.284, 0.0], ["C", 0.7632, 0.0971, 3.029, 0.0], ["C", 0.3656, 0.3633, 3.064, 0.0], ["C", 0.1636, 0.1799, 3.142, 0.0], ["C", 0.5408, 0.8856, 3.209, 0.0], ["C", 0.2666, 0.2735, 3.801, 0.0], ["C", 0.6221, 0.0868, 3.878, 0.0], ["C", 0.5095, 0.9794, 3.981, 0.0], ["N", 0.8983, 0.1293, -3.092, 0.03], ["N", 0.2136, 0.5989, -2.989, 0.05], ["N", 0.9794, 0.2061, -2.497, -0.01], ["N", 0.3257, 0.1046, -2.375, 0.05], ["N", 0.7428, 0.3848, -2.085, 0.04], ["N", 0.1678, 0.5607, -1.965, -0.01], ["N", 0.0698, 0.2834, -1.887, 0.03], ["N", 0.6, 0.371, -1.728, -0.01], ["N", 0.4541, 0.3644, -1.383, 0.02], ["N", 0.7364, 0.7344, -1.046, 0.05], ["N", 0.1236, 0.5229, -0.868, 0.05], ["N", 0.1607, 0.7683, -0.327, 0.03], ["N", 0.1399, 0.0793, -0.27, 0.06], ["N", 0.3094, 0.8115, -0.191, -0.01], ["N", 0.4521, 0.8594, -0.121, 0.04], ["N", 0.5479, 0.1406, 0.121, 0.04], ["N", 0.6906, 0.1885, 0.191, -0.01], ["N", 0.8601, 0.9207, 0.27, 0.06], ["N", 0.8393, 0.2317, 0.327, 0.03], ["N", 0.8764, 0.4771, 0.868, 0.05], ["N", 0.2636, 0.2656, 1.046, 0.05], ["N", 0.5459, 0.6356, 1.383, 0.02], ["N", 0.4, 0.629, 1.728, -0.01], ["N", 0.9302, 0.7166, 1.887, 0.03], ["N", 0.8322, 0.4393, 1.965, -0.01], ["N", 0.2572, 0.6152, 2.085, 0.04], ["N", 0.6743, 0.8954, 2.375, 0.05], ["N", 0.0206, 0.7938, 2.497, -0.01], ["N", 0.7864, 0.4011, 2.989, 0.05], ["N", 0.1017, 0.8707, 3.092, 0.03], ["H", 0.7299, 0.7246, -4.884, 0.0], ["H", 0.6046, 0.0325, -4.603, 0.0], ["H", 0.4, 0.8362, -4.424, 0.0], ["H", 0.9102, 0.8937, -3.684, 0.0], ["H", 0.5518, 0.5625, -3.535, 0.0], ["H", 0.5467, 0.1988, -3.233, 0.0], ["H", 0.153, 0.8183, -2.89, 0.0], ["H", 0.557, 0.5806, -1.05, 0.0], ["H", 0.443, 0.4194, 1.05, 0.0], ["H", 0.847, 0.1817, 2.89, 0.0], ["H", 0.4533, 0.8012, 3.233, 0.0], ["H", 0.4482, 0.4375, 3.535, 0.0], ["H", 0.0898, 0.1063, 3.684, 0.0], ["H", 0.6, 0.1638, 4.424, 0.0], ["H", 0.3954, 0.9675, 4.603, 0.0], ["H", 0.2701, 0.2754, 4.884, 0.0]], "relaxed_in": "r²SCAN+rVV10"}, "bulk_crystal": {"cell": {"a": 7.861, "b": 9.385, "c": 11.688, "alpha": 72.43, "beta": 84.32, "gamma": 75.16}, "sites": [["Cu", "2i", 0.0339, 0.0494, 0.3639], ["Cu", "2i", 0.3278, 0.9263, 0.8165], ["C", "2i", 0.0257, 0.1126, 0.8971], ["C", "2i", 0.0334, 0.3769, 0.7551], ["C", "2i", 0.085, 0.2172, 0.7881], ["C", "2i", 0.1012, 0.4598, 0.6488], ["C", "2i", 0.1311, 0.8667, 0.0342], ["C", "2i", 0.2193, 0.3816, 0.5791], ["C", "2i", 0.2722, 0.2222, 0.6208], ["C", "2i", 0.2954, 0.7449, 0.0587], ["C", "2i", 0.3492, 0.6488, 0.1718], ["C", "2i", 0.3664, 0.432, 0.9136], ["C", "2i", 0.4298, 0.3371, 0.0244], ["C", "2i", 0.4794, 0.4405, 0.8143], ["N", "2i", 0.0284, 0.7417, 0.8555], ["N", "2i", 0.0397, 0.3158, 0.0567], ["N", "2i", 0.1075, 0.7978, 0.7676], ["N", "2i", 0.15, 0.9076, 0.5142], ["N", "2i", 0.146, 0.9797, 0.9342], ["N", "2i", 0.1915, 0.9332, 0.2676], ["N", "2i", 0.2083, 0.1427, 0.7231], ["N", "2i", 0.2288, 0.2449, 0.325], ["N", "2i", 0.2656, 0.7934, 0.5205], ["N", "2i", 0.3092, 0.9681, 0.2017], ["N", "2i", 0.3772, 0.686, 0.5252], ["N", "2i", 0.3774, 0.185, 0.3191], ["N", "2i", 0.4062, 0.7486, 0.9619], ["N", "2i", 0.4247, 0.9915, 0.1345], ["N", "2i", 0.4711, 0.8782, 0.6815], ["H", "2i", 0.055, 0.5641, 0.1878], ["H", "2i", 0.061, 0.5843, 0.6223], ["H", "2i", 0.2301, 0.4945, 0.9078], ["H", "2i", 0.2758, 0.4415, 0.4962], ["H", "2i", 0.2626, 0.6511, 0.2491], ["H", "2i", 0.3696, 0.1548, 0.5733], ["H", "2i", 0.345, 0.3275, 0.1038], ["H", "2i", 0.4349, 0.5136, 0.7261]], "relaxed_in": "r²SCAN+rVV10", "starting_structure": "a measured one from the Crystallography Open Database"}}, "values": {"exfoliation_energy_meV_per_Å2": 15.6, "exfoliation_energy_meV_per_atom": 19, "layer_band_gap_eV": 0.61, "layer_gap_is_direct": true, "layer_least_direct_gap_within_one_spin_eV": 0.87, "layer_valence_top_at": "k = (0.5, 0)", "layer_conduction_bottom_at": "k = (0.5, 0)", "layer_band_gap_hse06_eV": 1.83, "layer_ionisation_energy_eV": 4.5, "layer_electron_affinity_eV": 3.89, "layer_magnetic_order": "ferromagnetic", "layer_net_moment_μB_per_formula_unit": 4.0, "layer_thickness_between_outermost_nuclei_Å": 9.77, "layer_strain_when_freed_percent": {"least": -5.6, "greatest": 3.4}, "layer_spacing_in_the_crystal_Å": 8.69, "shortest_contact_between_layers_Å": 2.39}, "ground_state": {"method": "r²SCAN+rVV10", "program": "dft", "energy_above_hull_meV_per_atom": 385, "magnetic_order": "ferromagnetic", "kind_of_order_is_decided_in_this_method": false}, "notes_on_the_results": {"notes": ["The layer changes its shape when it's freed, with atoms moving by up to 1.0 Å.", "The edges of the layer's gap belong to opposite spins.", "Where the edges lie is less sure than the gap, since other valleys may come close.", "In HSE06, by the DFT code, at the same positions and without spin–orbit coupling, the layer's gap is 1.83 eV. The crystal's gap in HSE06 is 1.99 eV.", "The remaining notes are on the crystal's structure and ground state.", "The magnetic order is undecided, since the lowest states are too close to rank with confidence."]}, "run_times": {"this_property": ["r²SCAN+rVV10 single point, 5 runs (74 atoms, spin-polarised): from 44 s (12 k-points, cell with vacuum) to 59 s (60 k-points) on 16 vCPUs (AMD EPYC), summing to 4.5 min.", "r²SCAN+rVV10 relaxation in a fixed cell, 9 runs (74 atoms, 12 k-points, spin-polarised, cell with vacuum): from 2.2 min (14 steps) to 4.5 min (25 steps) on 16 vCPUs, summing to 28 min.", "r²SCAN+rVV10 single point with band energies, 2 runs (74 atoms, 12 k-points, spin-polarised, cell with vacuum): 2.2 min (bands at 43 k-points) and 3.0 min (bands at 74 k-points) on 16 vCPUs.", "HSE06 single point with band energies, 2 runs (74 atoms, spin-polarised): 2.0 min (4 k-points, bands at 3 k-points, cell with vacuum) and 2.6 min (12 k-points, bands at 6 k-points) on 32 vCPUs.", "Together these used 13 vCPU-hours."]}}